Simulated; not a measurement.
{"formula": "SrCrO4", "space_group": "I4_1/a", "property": "Seebeck coefficient against doping and temperature", "of": {"carriers": "electrons"}, "method": {"name": "Boltzmann equation at a constant relaxation time, on r²SCAN's bands with spin–orbit coupling", "program": "The DFT code and BoltzTraP2 26.3.1", "known_error": "In our only tests with gaps over 1 eV in r²SCAN, on three oxides and TiCoSb, whose gaps reach 2.2 eV, it fell short of all 14 measured coefficients, typically by a third."}, "notes": ["BoltzTraP2 interpolated the bands from 93 k-points that symmetry leaves distinct, and misses further points near the edges by about 1 meV.", "Each mass is that of one parabolic band with as many electrons and the same conductivity or Seebeck coefficient.", "The values without an axis are for grains of all orientations side by side.", "While one sign of carrier conducts, the coefficient depends on how the relaxation time changes with energy, and not on its length. The second set of values has scattering in proportion to the density of states, which in doped crystals missed measurements by more, nearly always falling short, and sometimes had the wrong sign.", "Doping only moves the Fermi level in the static crystal's bands, which is crude at 10²¹ per cm³. Phonon drag and polarons are left out, and whether the crystal can be so doped or so heated isn't calculated.", "The remaining notes are on the crystal's structure and ground state.", "In a chromate or an alkali metal's vanadate, the gap in r²SCAN can be too wide, as four were by 15 to 23% in our tests."], "caution": "Some of these results are doubtful; see the notes after them.", "values": {"net_doping_per_cm3": [1e+18, 1e+19, 1e+20, 1e+21], "seebeck_coefficient_microvolt_per_K": {"300 K": [-627, -430, -242, -112], "600 K": [-755, -556, -361, -184], "900 K": [-816, -618, -420, -230]}, "seebeck_coefficient_with_scattering_by_density_of_states_microvolt_per_K": {"300 K": [-548, -350, -162, -27], "600 K": [-657, -459, -264, -90], "900 K": [-727, -529, -332, -145]}, "seebeck_coefficient_by_axis_microvolt_per_K": {"a": {"300 K": [-623, -426, -238, -112], "600 K": [-755, -557, -362, -187], "900 K": [-818, -619, -422, -232]}, "c": {"300 K": [-644, -446, -258, -113], "600 K": [-752, -554, -358, -173], "900 K": [-810, -611, -414, -222]}}, "conductivity_over_relaxation_time_1e18_per_ohm_m_s": {"300 K": [0.01, 0.1, 0.96, 7.7], "600 K": [0.007, 0.07, 0.69, 6.0], "900 K": [0.005, 0.05, 0.5, 4.6]}, "conductivity_over_relaxation_time_by_axis_1e18_per_ohm_m_s": {"a": {"300 K": [0.012, 0.12, 1.2, 9.0], "600 K": [0.0085, 0.084, 0.83, 7.2], "900 K": [0.0061, 0.061, 0.6, 5.5]}, "c": {"300 K": [0.0056, 0.056, 0.55, 5.0], "600 K": [0.0042, 0.042, 0.41, 3.6], "900 K": [0.0029, 0.029, 0.29, 2.6]}}, "fermi_level_above_the_conduction_band_bottom_eV": {"300 K": [-0.12, -0.06, 0.0, 0.1], "600 K": [-0.32, -0.2, -0.08, 0.06], "900 K": [-0.55, -0.37, -0.19, -0.01]}, "conductivity_mass_in_electron_masses": {"300 K": [2.8, 2.8, 2.9, 3.7], "600 K": [4.0, 4.0, 4.1, 4.7], "900 K": [5.6, 5.6, 5.7, 6.2]}, "seebeck_mass_in_electron_masses": {"300 K": [2.8, 2.8, 2.9, 4.1], "600 K": [3.8, 3.8, 3.8, 4.2], "900 K": [4.1, 4.1, 4.1, 4.1]}, "highest_power_factor_over_relaxation_time_1e10_W_per_m_K2_s": {"300 K": 9.7, "600 K": 20, "900 K": 24}, "doping_at_that_power_factor_per_cm3": {"300 K": 1e+21, "600 K": 1e+21, "900 K": 1e+21}, "seebeck_coefficient_at_that_power_factor_microvolt_per_K": {"300 K": -112, "600 K": -184, "900 K": -230}, "gap_of_these_bands_eV": 2.72}, "structure": {"origin_choice": 2, "cell": {"a": 5.189, "c": 12.325}, "sites": [["Sr", "4a", 0, 0.25, 0.125], ["Cr", "4b", 0, 0.25, 0.625], ["O", "16f", 0.1067, 0.0101, 0.6995]], "relaxed_in": "r²SCAN", "starting_structure": "a calculated one from the Open Quantum Materials Database"}, "ground_state": {"method": "r²SCAN", "program": "dft", "energy_above_hull_meV_per_atom": 14, "magnetic_order": "none"}, "notes_on_the_results": {"notes": ["The bands have a gap of 2.72 eV, against a gap of 2.72 eV without spin–orbit coupling.", "Within 0.3 eV of their bottom, the conduction bands have minima at Γ (one valley), at Γ (one valley, 0.10 eV higher) and at the zone-boundary point k = (0, 0, 1) (one valley, 0.26 eV higher). Here k is in the reciprocal axes of the conventional cell. Valleys with a barrier of under 15 meV between them count as one.", "The highest power factor is sought among the dopings of 10¹⁷ to 10²¹ per cm³ that give the coefficient the carriers' own sign, and leave the Fermi level within 0.5 eV of the gap. At 300, 600 and 900 K it is still rising at one of those limits.", "The remaining notes are on the crystal's structure and ground state.", "The crystal lies 14 meV per atom above another structure of this formula, a measured one (COD 9014695) in space group P2_1/c."]}, "run_times": {"this_property": ["r²SCAN+SOC single point with band energies, 2 runs (12 atoms, 75 k-points): 11 s (bands at 39 k-points) and 21 s (bands at 86 k-points) on 16 vCPUs (AMD EPYC).", "BoltzTraP2, band interpolation and Boltzmann transport (12 atoms, 11 bands, 93 irreducible k-points): 5 s on 4 vCPUs (AMD EPYC).", "BoltzTraP2, band interpolation and search for valleys (12 atoms, 11 bands, 93 irreducible k-points): 2 s on 4 vCPUs (AMD EPYC).", "Together these used 9.0 vCPU-minutes."]}}